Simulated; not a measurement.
{"formula": "Nb13Rh3", "space_group": "Amm2", "property": "orbital make-up of the electronic states", "method": {"name": "r²SCAN, with Löwdin's projections of the states", "program": "our DFT code", "known_error": "In our tests on 61 crystals, our DFT code and VASP agreed within 0.05 eV on a centre and 1 point on a share nine times in ten, but another choice of orbitals often changes a share by 10 to 60% of itself, and typically moves a centre by 0.1 eV, or by 0.3 for an early metal's d and 0.7 for a metal's p."}, "notes": ["Our DFT code projects the states on free atoms' orbitals, made orthogonal by Löwdin's method, and our own script averages over energy, so counts and shares are approximate.", "A shell's centre is the mean energy of the middle 80% of its filled states, over all its element's atoms, and its marks are the means around their 10% and 90% points. Its count includes its share of the bonds, so a formally empty shell has one too.", "Energies are from the Fermi level, and states are counted down to −12 eV, or −17 for Nb 4d. A shell may have gaps between its marks, so its centre is a mean and needn't be a level. Weight in a distant band can pull a mark far out, and the centre too.", "Densities of states are of both spins, and are converged to about 5%, except beside narrow peaks and in dips. Those at the Fermi level are averaged over about 0.1 eV, so beside a steep edge they take in its tail.", "The rest of the states lies in shells that aren't named, such as most elements' outer s, or in no orbital, as between the atoms. Most metals' empty p shells aren't projected on, so their neighbours' counts and shares take in part of that weight."], "structure": {"cell": {"a": 6.545, "b": 9.204, "c": 9.118}, "sites": [["Nb", "2a", 0, 0, 0], ["Nb", "2a", 0, 0, 0.493], ["Nb", "2b", 0.5, 0, 0.4971], ["Nb", "4c", 0.251, 0, 0.7456], ["Nb", "4d", 0, 0.2495, 0.7463], ["Nb", "4e", 0.5, 0.2397, 0.2433], ["Nb", "8f", 0.2514, 0.2468, 0.997], ["Rh", "2b", 0.5, 0, 0.9801], ["Rh", "4c", 0.2461, 0, 0.2525]], "relaxed_in": "r²SCAN", "starting_structure": "a calculated one from the Alexandria database"}, "values": {"filled_shells": {"Nb 4d": {"electrons_per_atom": 4.2, "centre_eV": -2.09, "lower_mark_eV": -4.0, "upper_mark_eV": -0.6}, "Rh 4d": {"electrons_per_atom": 8.2, "centre_eV": -3.17, "lower_mark_eV": -4.3, "upper_mark_eV": -1.3}}, "states_at_the_fermi_level_per_eV_per_atom": 0.75, "mean_states_per_eV_per_atom_in_ranges_from_the_fermi_level": {"−1.5 to 0 eV": 1.08, "−0.3 to 0 eV": 0.65, "0 to 0.3 eV": 0.85, "0 to 1.5 eV": 0.84}, "shares_at_the_fermi_level_percent": {"Nb 4d": 73, "Rh 4d": 14, "the rest": 13}, "states_at_the_fermi_level_per_eV_per_atom_of_its_element": {"Nb 4d": 0.67, "Rh 4d": 0.57}}, "ground_state": {"method": "r²SCAN", "program": "our DFT code", "energy_above_hull_meV_per_atom": 43, "magnetic_order": "none"}, "notes_on_the_results": {"notes": ["Within 1.5 eV of the Fermi level the density of states, per eV and atom and averaged over about 0.1 eV, is highest (1.39) at the lower end of that range. Within 1.5 eV of the Fermi level it is lowest (0.63) at −0.15 eV."]}, "run_times": {"this_property": ["Our DFT code, r²SCAN single point with density of states (16 atoms, 6×6×6 k-mesh, 10×10×10 k-mesh for the density of states): 1.9 min on 16 vCPUs (Intel Xeon)."]}}